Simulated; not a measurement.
{"formula": "SrY2S4", "space_group": "Pnma", "property": "point defect", "of": {"defect": "N on S's site", "site": ["S", "4c", 0.4763, 0.25, 0.2842]}, "method": {"name": "r²SCAN supercell at one k-point, searched from several starting structures in PBEsol, corrected for its size, and set against HSE06's band edges", "program": "VASP 6.6.1, with our DFT code for the band edges and the permittivity, and pydefect 0.10.1 for the correction", "known_error": "Twenty-four acceptors' levels were 0.26 eV from measured ones on average, and mostly too deep; formation energies were 0.5 eV off for Schottky and Frenkel pairs, nearly all in halides, and a like calculation of neutral oxygen vacancies was 0.8 eV off."}, "notes": ["N₂ is taken as no richer than at 1000 K and 1 bar, and all else is at 0 K.", "The remaining notes are on the crystal's structure and ground state.", "The gap in r²SCAN is typically 20 to 30% too narrow, by our tests."], "caution": "Some of these results are doubtful; see the notes after them.", "values": {"host_band_gap_eV": 2.76, "stable_charges": null, "transition_levels": [{"charges": "+3/+2", "above_valence_band_eV": 0.25, "below_conduction_band_eV": 2.52}, {"charges": "+2/+1", "above_valence_band_eV": null, "below_conduction_band_eV": null}, {"charges": "+1/-1", "above_valence_band_eV": null, "below_conduction_band_eV": null}], "formation_energy_with_fermi_level_at_valence_band_top_eV": {"+3": 0.89, "+2": 1.14, "+1": null, "-1": 2.93}, "formation_energy_with_fermi_level_in_mid_gap_eV": 1.55, "growth_for_these_energies": {"favours_the_defect": "most", "chemical_potentials_from_elements_at_0_K_eV": {"N": -1.03, "S": -2.17}, "in_equilibrium_with": ["N₂ gas at 1000 K and 1 bar", "solid SrS from the Materials Project", "solid Y₄N₂S₃ from the Materials Project"]}, "unpaired_electrons": {"+3": 0, "+2": 1, "+1": 0, "-1": 0}}, "structure": {"cell": {"a": 12.039, "b": 3.992, "c": 14.347}, "sites": [["Sr", "4c", 0.2419, 0.25, 0.162], ["Y", "4c", 0.0666, 0.25, 0.3894], ["Y", "4c", 0.0817, 0.25, 0.8994], ["S", "4c", 0.0866, 0.25, 0.578], ["S", "4c", 0.2933, 0.25, 0.8257], ["S", "4c", 0.3707, 0.25, 0.5275], ["S", "4c", 0.4763, 0.25, 0.2842]], "relaxed_in": "r²SCAN", "starting_structure": "a calculated one from the Materials Project"}, "ground_state": {"method": "r²SCAN", "program": "our DFT code", "energy_above_hull_meV_per_atom": 0, "magnetic_order": "none"}, "notes_on_the_results": {"notes": ["Charges from +3 to −1 were calculated, in a supercell of 84 atoms whose images lie 12.0 Å apart. There, at one mean-value k-point, away from Γ, VASP relaxed 16 defect structures with PBEsol, and then, with r²SCAN, the best at each charge that the defect held. A relaxation stops, often at its first step in the second functional, once it is predicted to gain under 4 meV more in the first or 8 meV in the second, and that gain is counted. One that runs out of steps may have up to 50 meV left. The size correction (after Kumagai and Oba) uses a static permittivity of 14.5 to 17.0 by axis. Of three sites it is on the one that is lowest at a charge of −1, by 0.07 and 0.29 eV in PBEsol. Its other charges were started only there, and on another site its levels may differ. Of the four sites that S has, only three were calculated.", "Aligned by the mean electrostatic potential, HSE06's valence-band top lies 0.38 eV below r²SCAN's, and its conduction-band bottom 0.14 eV above r²SCAN's, whose gap is 2.24 eV with the supercell's settings. Unless it is said below, a deep level stays put while those edges move, so its depth changes by that edge's shift.", "At a charge of −1, it has 3 Y at 2.20 Å and 2 Sr at 3.43 to 3.49 Å, where S had 3 Y at 2.68 to 2.72 Å and 2 Sr at 3.29 to 3.32 Å. At a charge of +2, with one unpaired electron and 69% of the atoms' spin on one N, it has 1 S at 1.68 Å, 2 Y at 2.37 to 2.56 Å and 1 Sr at 3.10 Å, where S had 3 Y at 2.68 to 2.72 Å and 2 Sr at 3.29 to 3.32 Å (of which 1 Sr is now 4.22 Å away and 1 Y is now 4.22 Å away), and lies 1.4 Å off the site, and one S atom has moved 0.7 Å towards the defect's site. At a charge of +3, it has 1 S at 1.64 Å, 2 Y at 2.33 to 2.49 Å and 1 Sr at 2.86 Å, where S had 3 Y at 2.68 to 2.72 Å and 2 Sr at 3.29 to 3.32 Å (of which 1 Sr is now 4.32 Å away and 1 Y is now 4.10 Å away), and lies 1.3 Å off the site, and one S atom has moved 1.5 Å off its site.", "The following capture's numbers are only for information, and aren't settled, since one of its two states is never stable. At a charge of 0 the defect can capture an electron from the conduction-band bottom, which frees 2.18 eV. The atoms then move, by 3.0 amu^½ Å in mass-weighted distance, and give 0.73 eV to phonons, so the emission peaks at 1.46 eV. Of that relaxation, 0.19 eV is the correction for the cell's size, mostly for the ions' polarisation beyond it. The motion and its forces are only those within the cell. By the forces that set off that motion, the phonons' mean energy is 27 meV, and so the Huang–Rhys factor is 27. That makes the band 0.33 eV wide at half its height in the cold, and 0.48 eV at 300 K. The two states' parabolas cross 0.73 eV up, which is the classical barrier to capture without light. Any error in HSE06's gap passes into these energies. This capture is at the level (0/−1), 0.58 eV above the valence-band top and 2.18 eV below the conduction-band bottom. That isn't among the levels above, since the state at a charge of 0 misses being stable by 0.02 eV where it comes nearest. In that state the hole traps itself. 61% of its orbital is on one N, with 19% in all on three Y nearby. The N's 3 bonds to Y, of 2.20 Å, lengthen by between 0.13 and 0.17 Å.", "That near the valence-band top, and at so high a charge, (+3/+2) may not lie in the gap at all, given the error of the correction for the cell's size.", "The closed shell at a charge of +1 came out unstable beside a stable open one, from whose structure it wasn't started. So a lower form or spin of it may have been missed, and its energy and levels aren't settled.", "These numbers aren't settled, and are only for information. The charges that came out stable are +3, +2 and −1. With the Fermi level at the valence-band top, the formation energy came out at 1.85 eV at a charge of +1. Counted from the valence-band top, the runs put the level (+2/−1) at 0.60 eV.", "With the Fermi level at the valence-band top, the formation energy is 2.36 eV at a charge of 0. By these runs that charge is never stable.", "The level (+3/+2) lies inside r²SCAN's own valence band, and would leave the gap if it moved with that edge to HSE06's. Its structure at a charge of +1 isn't described here, and may differ by bonds that are broken or made. Only the nearest neighbours are listed, so longer bonds may be left out. HSE06 often makes so wide a gap too narrow, by a few tenths of an eV or, in the widest, by over 2 eV, so levels may lie further from one edge or both than is given, and one just inside the true gap may be missed. The edges' error also passes into the formation energies of charged states, and of those with a shallow or localised carrier."]}, "run_times": {"this_property": ["Our DFT code, r²SCAN single point (28 atoms, 12 k-points): 19 s on 4 vCPUs (AMD EPYC).", "Our DFT code, HSE06 single point (28 atoms, 12 k-points): 1.8 min on 32 vCPUs (AMD EPYC).", "Our DFT code, r²SCAN single point with band energies (28 atoms, 32 k-points, bands at 4 k-points): 11 s on 16 vCPUs (AMD EPYC).", "Our DFT code, r²SCAN DFPT Γ-point phonons, permittivity and Born charges with their ground state (28 atoms, 24 k-points, further k-points of its own for the field's response): 2.8 min on 16 vCPUs (AMD EPYC).", "pydefect, finite-size charge corrections, 26 runs: 2 to 6 s each on 4 vCPUs (AMD EPYC), summing to 82 s.", "Its runs, timed or not, include those on the perfect crystal, and any on an element, but not those behind its hull of competing phases."]}}